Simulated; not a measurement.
{"material": "amorphous SiO₂/largely crystalline HfO₂ with an oxide layer of 75% Th and 25% Mg", "family": "dipole layers between amorphous silica and largely crystalline hafnia", "design": {"dopant": "Th", "codopant": "Mg", "share": 25}, "added_cations_1e14_per_cm2": {"Mg": 1.81, "Th": 5.44}, "method": "Learned potentials made this structure. NEP89 quenched the two films, and PET-MAD relaxed them, and then, with every mass set to 25 u, melted the middle of the stack at 5000 K, held it at 3200 K for 4.5 ps, cooled it to 1400 K in 9 ps and then to 100 K, and relaxed it. r²SCAN at 500 eV (PAW, Γ point, dipole correction) then relaxed it for up to 12 steps, towards 0.12 eV/Å. Atoms tagged 0 stayed where the potentials put them, and those tagged 2 moved as one body. The undoped stacks' and crystalline oxides' values were calculated beforehand in the DFT code, with the same PAW files. A threshold shift is the vacuum step of a blank, which is the same stack with a layer of HfO₂, less this stack's.", "check_against_measurements": "This method missed its check: for six elements, differences between mean shifts were 0.32 V off, where 0.25 was allowed and predicting no change gives 0.44. That supports a large change's direction, and not its size. The other quantities are unchecked. No measured shift was compared for Th.", "limits": "There is no silicon channel, gate metal or fixed charge, and the layer was put at the interface by hand. The potentials have no explicit long-range electrostatics. PET-MAD's energies favour large dipoles more than r²SCAN's do, so it probably exaggerates differences between layers. The slab's free faces can set its gap. The melt's height is fixed by an assumed volume for each oxide, which the added thickness mostly repeats.", "note": "This is one small glass. Its step scatters from glass to glass by 0.6 to 1.2 V, depending on the layer, so only the mean of many is a prediction. A state's shares are as the DFT code divides it among the atoms, and another division would give other shares.", "zero_of_the_shifts": "The blank only adds HfO₂ to HfO₂, which should shift nothing, yet its vacuum step lies 0.26 ± 0.05 V from that of the stack with no layer, for an unknown cause. So the zero of these shifts is unsure by about that much, and those from the blank were mostly more negative than the measured ones.", "threshold_shift_of_all_cells_V": {"mean": -0.426, "standard_error": 0.066, "cells": 126, "mean_from_the_stack_with_no_layer": -0.151}, "r2SCAN": {"vacuum_step_hafnia_less_silica_eV": -1.064, "slab_gap_eV": 4.087, "highest_filled_state_shares": {"O": 0.94, "Si": 0.0, "Hf": 0.03, "Th": 0.02, "Mg": 0.0}, "lowest_empty_state_shares": {"O": 0.44, "Si": 0.0, "Hf": 0.55, "Th": 0.01, "Mg": 0.0}, "threshold_shift_V": -0.46, "largest_force_left_eV_per_angstrom": 0.072, "dopants": {"Mg": {"effective_coordination_number": 3.69, "oxygen_bond_angstrom": 1.954, "share_of_its_oxygens_on_Si": 0.75, "share_of_its_oxygens_on_Hf": 0.0}, "Th": {"effective_coordination_number": 5.85, "oxygen_bond_angstrom": 2.348, "share_of_its_oxygens_on_Si": 0.26, "share_of_its_oxygens_on_Hf": 0.7}}, "Si_O_Si_bridges": 42, "oxygens_on_one_Si": 12, "O_O_bonds": 0}, "structure_from_the_learned_potentials": {"cell_angstrom": [10.5, 10.5, 29.0], "elements": "O Si Si O O O Si O O O O Si O Si Si O Si Si O O O Si Si O O O O O O O O O Si O O O Si Si O O O Si O O O O Si O Si O Si O O O O Si O O Si Si O O Si Si O O Si O Si O O O Hf O O Hf O O Hf O O O Hf Hf Hf O O Hf O O Hf O O Hf O O O Hf O O O O O O Hf Hf O O O O O O O O O O O Hf Hf O O O O O O Hf Hf O O Hf O O Hf Hf Hf O O O O Hf O Hf Hf Hf Th Th O O Th O O O O O Mg Mg O Th O Th O O O Th O O", "tags": "1101111001111010111110111011011110010100000000110000011001111100100100001221221122211221221112221111111221112112122212211121221222112222211112211111111111111111111111", "positions_angstrom": [[1.158, 2.405, 9.668], [1.714, 7.976, 9.233], [0.545, 3.571, 8.73], [0.247, 2.202, 12.311], [0.143, 4.686, 9.865], [8.086, 5.092, 12.194], [4.949, 5.079, 13.523], [4.433, 6.752, 5.143], [5.133, 9.379, 5.639], [8.313, 9.045, 10.307], [4.835, 5.477, 9.354], [10.135, 6.141, 10.323], [7.489, 9.896, 14.792], [8.955, 9.348, 6.78], [6.88, 8.576, 10.97], [5.259, 4.156, 5.199], [0.053, 7.644, 12.891], [7.656, 8.465, 13.988], [0.687, 8.949, 12.188], [5.036, 1.536, 10.127], [2.89, 6.091, 15.651], [8.358, 6.497, 8.033], [2.13, 9.543, 11.732], [7.107, 2.932, 16.732], [5.496, 4.758, 11.987], [4.256, 7.725, 7.58], [8.687, 6.309, 9.607], [10.33, 6.383, 11.903], [6.817, 6.023, 7.957], [3.767, 3.998, 13.744], [9.158, 8.077, 13.567], [6.586, 6.98, 10.917], [5.852, 0.423, 9.375], [9.848, 2.943, 7.756], [9.446, 10.3, 7.994], [3.171, 9.272, 12.948], [4.066, 5.213, 5.577], [0.701, 1.48, 10.938], [5.896, 3.523, 7.609], [5.955, 1.586, 5.684], [10.474, 4.151, 5.466], [6.244, 3.152, 6.063], [1.408, 8.662, 7.817], [2.59, 8.597, 5.576], [10.284, 9.016, 5.854], [8.441, 7.936, 7.353], [6.867, 5.415, 11.278], [9.962, 0.579, 10.427], [6.064, 0.06, 6.297], [7.864, 3.404, 5.877], [1.165, 8.214, 6.284], [2.559, 4.74, 5.129], [1.379, 4.453, 7.633], [7.468, 0.814, 9.404], [1.983, 0.618, 11.421], [1.242, 4.994, 6.081], [0.971, 6.608, 6.112], [2.528, 6.584, 9.166], [0.036, 2.308, 13.918], [8.813, 10.421, 9.514], [5.76, 9.463, 10.201], [6.884, 4.255, 10.032], [9.262, 3.897, 6.541], [3.867, 6.323, 8.37], [2.497, 8.893, 10.293], [5.434, 0.229, 7.797], [4.122, 8.143, 5.982], [0.284, 7.489, 9.716], [6.134, 4.733, 8.671], [9.126, 5.378, 7.183], [7.634, 10.082, 6.14], [3.843, 5.244, 7.176], [3.135, 7.741, 14.505], [5.5, 7.822, 22.054], [5.498, 0.045, 21.86], [1.825, 0.202, 16.199], [8.999, 7.821, 22.052], [7.251, 5.336, 23.815], [2.862, 3.192, 15.257], [2.855, 1.218, 17.635], [9.002, 0.045, 21.861], [0.248, 2.895, 23.865], [8.999, 4.043, 23.442], [8.76, 3.266, 19.578], [5.265, 9.109, 20.218], [3.748, 5.336, 23.815], [8.997, 2.571, 22.052], [3.423, 5.285, 17.403], [3.748, 8.144, 23.867], [7.249, 2.894, 23.871], [8.832, 0.045, 19.553], [7.166, 9.139, 20.008], [8.766, 4.958, 18.465], [9.0, 9.292, 23.444], [0.25, 8.144, 23.867], [0.25, 0.086, 23.818], [4.537, 8.942, 15.265], [2.001, 0.551, 19.509], [1.968, 8.721, 16.22], [5.194, 6.157, 17.775], [7.16, 6.434, 20.255], [7.51, 1.552, 20.208], [9.834, 8.747, 19.337], [0.248, 5.336, 23.815], [2.0, 4.042, 23.442], [8.833, 6.942, 19.186], [3.531, 4.517, 19.378], [2.414, 9.168, 19.404], [7.249, 0.085, 23.818], [3.762, 1.335, 20.171], [5.994, 1.903, 13.007], [9.001, 5.296, 21.858], [0.652, 10.37, 17.777], [2.0, 0.044, 21.86], [5.5, 5.296, 21.859], [5.5, 2.571, 22.055], [9.164, 1.901, 18.259], [5.5, 4.042, 23.442], [7.249, 6.707, 22.342], [5.074, 9.978, 18.466], [6.81, 8.903, 12.602], [0.233, 6.518, 20.204], [2.0, 2.57, 22.053], [8.01, 10.174, 17.664], [3.749, 2.895, 23.868], [3.749, 1.456, 22.343], [1.53, 5.033, 19.849], [7.25, 8.144, 23.869], [1.998, 5.296, 21.859], [2.0, 9.292, 23.443], [0.219, 3.65, 19.884], [4.282, 7.184, 20.198], [0.248, 6.706, 22.341], [5.5, 9.292, 23.444], [0.248, 1.456, 22.342], [1.999, 7.822, 22.051], [3.749, 0.086, 23.819], [0.154, 0.979, 20.245], [10.128, 7.073, 17.34], [1.025, 8.321, 18.216], [1.764, 4.047, 16.844], [7.248, 1.456, 22.344], [3.749, 6.707, 22.341], [5.425, 5.464, 19.764], [6.312, 8.889, 16.832], [8.372, 1.296, 16.16], [6.185, 4.768, 14.518], [1.942, 6.364, 18.26], [5.17, 0.288, 13.946], [5.826, 0.761, 16.176], [4.392, 6.589, 13.512], [3.148, 1.26, 14.896], [7.036, 7.415, 15.021], [7.554, 7.255, 17.704], [7.963, 4.147, 13.81], [5.679, 2.814, 11.337], [0.359, 1.047, 14.982], [5.149, 1.9, 18.146], [8.922, 5.001, 15.341], [7.095, 5.184, 16.664], [4.336, 3.572, 16.664], [1.09, 7.147, 14.036], [8.955, 2.508, 14.183], [0.419, 5.646, 15.868], [0.97, 3.544, 14.424], [6.363, 3.811, 19.096]]}, "structure_after_r2SCAN": {"cell_angstrom": [10.5, 10.5, 29.0], "elements": "O Si Si O O O Si O O O O Si O Si Si O Si Si O O O Si Si O O O O O O O O O Si O O O Si Si O O O Si O O O O Si O Si O Si O O O O Si O O Si Si O O Si Si O O Si O Si O O O Hf O O Hf O O Hf O O O Hf Hf Hf O O Hf O O Hf O O Hf O O O Hf O O O O O O Hf Hf O O O O O O O O O O O Hf Hf O O O O O O Hf Hf O O Hf O O Hf Hf Hf O O O O Hf O Hf Hf Hf Th Th O O Th O O O O O Mg Mg O Th O Th O O O Th O O", "tags": "1101111001111010111110111011011110010100000000110000011001111100100100001221221122211221221112221111111221112112122212211121221222112222211112211111111111111111111111", "positions_angstrom": [[1.214, 2.427, 9.632], [1.698, 7.962, 9.228], [0.545, 3.571, 8.73], [0.318, 2.34, 12.264], [0.108, 4.677, 9.87], [8.105, 5.313, 12.111], [4.957, 5.273, 13.462], [4.433, 6.752, 5.143], [5.133, 9.379, 5.639], [8.292, 9.14, 10.28], [4.831, 5.467, 9.347], [10.114, 6.141, 10.34], [7.536, 10.079, 14.724], [8.955, 9.348, 6.78], [6.853, 8.701, 10.945], [5.259, 4.156, 5.199], [0.035, 7.744, 12.862], [7.645, 8.628, 13.954], [0.627, 9.044, 12.114], [5.046, 1.701, 10.046], [2.887, 6.275, 15.585], [8.358, 6.497, 8.033], [2.092, 9.598, 11.683], [7.105, 3.188, 16.677], [5.506, 4.921, 11.937], [4.256, 7.725, 7.58], [8.664, 6.321, 9.616], [10.392, 6.442, 11.906], [6.817, 6.023, 7.957], [3.789, 4.183, 13.702], [9.124, 8.16, 13.515], [6.532, 7.117, 10.812], [5.85, 0.542, 9.353], [9.848, 2.943, 7.756], [9.446, 10.3, 7.994], [3.123, 9.38, 12.907], [4.066, 5.213, 5.577], [0.705, 1.552, 10.909], [5.896, 3.523, 7.609], [5.955, 1.586, 5.684], [10.474, 4.151, 5.466], [6.244, 3.152, 6.063], [1.408, 8.662, 7.817], [2.59, 8.597, 5.576], [10.284, 9.016, 5.854], [8.441, 7.936, 7.353], [6.862, 5.57, 11.206], [9.923, 0.704, 10.414], [6.064, 0.06, 6.297], [7.864, 3.404, 5.877], [1.165, 8.214, 6.284], [2.559, 4.74, 5.129], [1.379, 4.453, 7.633], [7.468, 0.91, 9.342], [1.973, 0.664, 11.352], [1.242, 4.994, 6.081], [0.971, 6.608, 6.112], [2.528, 6.58, 9.163], [0.052, 2.524, 13.852], [8.801, 10.507, 9.494], [5.738, 9.625, 10.226], [6.898, 4.312, 10.037], [9.262, 3.897, 6.541], [3.867, 6.323, 8.37], [2.476, 8.891, 10.281], [5.434, 0.229, 7.797], [4.122, 8.143, 5.982], [0.261, 7.464, 9.673], [6.134, 4.733, 8.671], [9.126, 5.378, 7.183], [7.634, 10.082, 6.14], [3.843, 5.244, 7.176], [3.146, 7.934, 14.467], [5.465, 8.178, 21.964], [5.464, 0.401, 21.771], [1.816, 0.434, 16.14], [8.964, 8.177, 21.963], [7.216, 5.692, 23.726], [2.851, 3.412, 15.206], [2.854, 1.491, 17.538], [8.967, 0.401, 21.772], [0.214, 3.251, 23.776], [8.964, 4.399, 23.353], [8.721, 3.57, 19.453], [5.211, 9.455, 20.151], [3.714, 5.692, 23.726], [8.963, 2.927, 21.963], [3.419, 5.517, 17.349], [3.714, 8.5, 23.778], [7.214, 3.25, 23.781], [8.816, 0.364, 19.465], [7.105, 9.478, 19.936], [8.787, 5.27, 18.339], [8.966, 9.648, 23.354], [0.215, 8.5, 23.777], [0.215, 0.442, 23.728], [4.548, 9.158, 15.204], [1.975, 0.868, 19.42], [1.987, 8.959, 16.189], [5.171, 6.44, 17.688], [7.141, 6.766, 20.173], [7.469, 1.879, 20.106], [9.792, 9.069, 19.278], [0.214, 5.692, 23.726], [1.965, 4.398, 23.352], [8.822, 7.251, 19.095], [3.524, 4.829, 19.334], [2.406, 9.484, 19.356], [7.214, 0.441, 23.728], [3.74, 1.663, 20.082], [6.037, 2.072, 12.938], [8.966, 5.652, 21.768], [0.643, 10.646, 17.713], [1.965, 0.4, 21.771], [5.465, 5.652, 21.77], [5.465, 2.927, 21.965], [9.163, 2.206, 18.152], [5.465, 4.398, 23.353], [7.214, 7.063, 22.252], [5.052, 10.302, 18.386], [6.796, 9.01, 12.568], [0.242, 6.868, 20.106], [1.965, 2.926, 21.963], [7.986, 10.479, 17.586], [3.715, 3.251, 23.779], [3.714, 1.812, 22.254], [1.504, 5.344, 19.776], [7.215, 8.5, 23.78], [1.964, 5.652, 21.77], [1.965, 9.648, 23.354], [0.173, 3.99, 19.826], [4.264, 7.513, 20.109], [0.214, 7.062, 22.252], [5.466, 9.648, 23.354], [0.213, 1.812, 22.253], [1.964, 8.178, 21.961], [3.714, 0.442, 23.729], [0.127, 1.315, 20.153], [10.104, 7.422, 17.276], [1.011, 8.604, 18.188], [1.766, 4.266, 16.818], [7.214, 1.812, 22.254], [3.714, 7.063, 22.252], [5.423, 5.789, 19.687], [6.29, 9.154, 16.793], [8.356, 1.552, 16.051], [6.212, 4.984, 14.437], [1.897, 6.613, 18.138], [5.13, 0.509, 13.893], [5.846, 0.994, 16.071], [4.39, 6.779, 13.452], [3.119, 1.482, 14.814], [6.992, 7.618, 15.008], [7.527, 7.532, 17.635], [8.016, 4.416, 13.75], [5.686, 2.965, 11.279], [0.333, 1.27, 14.928], [5.151, 2.18, 18.065], [8.938, 5.238, 15.303], [7.084, 5.45, 16.582], [4.342, 3.825, 16.601], [1.084, 7.34, 14.03], [8.967, 2.75, 14.064], [0.42, 5.899, 15.896], [0.974, 3.762, 14.37], [6.395, 4.158, 19.031]]}, "run_times": ["melt and quench of 2 cells with the learned potential PET-MAD, 64 runs (166 atoms): 3,061 to 6,061 s each on 4 vCPUs (AMD EPYC, Intel Xeon).", "r²SCAN relaxation, 127 runs (166 atoms): 162 to 914 s each on 16 vCPUs (AMD EPYC, Intel Xeon).", "HSE06 single point, 4 runs (166 atoms): 492 to 948 s each on 16 vCPUs (AMD EPYC, Intel Xeon)."]}